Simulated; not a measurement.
{"formula": "BP", "space_group": "P6_3mc", "property": "doping limits", "method": {"name": "r²SCAN supercells of the charged native defects, at one k-point, corrected for their size, and set against HSE06's band edges", "program": "VASP 6.6.1, with our DFT code for the band edges and the permittivity, and pydefect 0.10.1 for the correction", "known_error": "Where two crystals' limits differed by 0.75 eV or more, the one with the lower value had reached the higher measured carrier density in 26 of 26 p-type pairs, mostly against three oxides, and 36 of 47 n-type ones, and in wide gaps the limits can be too hopeful by 0.7 eV or more."}, "notes": ["The limits are from vacancies of B and P; interstitial B and P; the antisites P on B and B on P. Net charges are in brackets, with any spin. With its electrons paired, each is taken at its usual charges, or, if it has none, at growing charges of both signs, up to one that is too great for it, and beyond 4 only as far as its ions' full charges lead. Unpaired electrons are tried where one of those states has a level for them. A listed state needn't be the defect's stable one anywhere in the gap, and at a high charge may include carriers that the host traps beside it. The supercell has 72 atoms, and its images lie 9.6 Å apart. There, at one mean-value k-point, away from Γ, VASP relaxed 47 defect structures with PBEsol, and then, with r²SCAN, each defect's best at each charge that it held. A relaxation stops, often at its first step in the second functional, once it is predicted to gain under 4 meV more in the first or 8 meV in the second, and that gain is counted. One that runs out of steps may have up to 50 meV left. The size correction (after Kumagai and Oba) uses a static permittivity of 8.6 to 9.1 by axis.", "A limit is the Fermi level at which the first of these native defects costs nothing, and says nothing of whether a dopant dissolves or is shallow.", "The remaining notes are on the crystal's structure and ground state.", "A real form can lie above another if it is made at high pressure or temperature. DFT can also misrank two forms, as r²SCAN puts rutile above anatase, and hcp Co above bcc.", "The gap in r²SCAN is typically 20 to 30% too narrow, by our tests."], "values": {"host_band_gap_eV": 1.71, "p_type_limit_above_valence_band_eV": -1.25, "n_type_limit_below_conduction_band_eV": -0.94, "growth_for_these_limits": "the best for each doping"}, "structure": {"cell": {"a": 3.191, "c": 5.295}, "sites": [["B", "2b", "1/3", "2/3", 0], ["P", "2b", "1/3", "2/3", 0.3742]], "relaxed_in": "r²SCAN", "starting_structure": "a calculated one from the Materials Project"}, "ground_state": {"method": "r²SCAN", "program": "our DFT code", "energy_above_hull_meV_per_atom": 14, "magnetic_order": "none"}, "notes_on_the_results": {"notes": ["Aligned by the mean electrostatic potential, HSE06's valence-band top lies 0.38 eV below r²SCAN's, and its conduction-band bottom 0.11 eV above r²SCAN's, whose gap is 1.22 eV with the supercell's settings. The chemical potentials are bounded by the crystal's competing phases, calculated in our DFT code with r²SCAN at 0 K. Any lower form of its own formula is ignored.", "p-type limit: −1.25 eV, counted from the valence-band top into the gap, and so inside the band. Only with the Fermi level there would P on B (2+) cost nothing. This is in the growth that favours p-type doping most, with chemical potentials, counted from the elements at 0 K, of −0.27 eV for B and −0.67 eV for P, in equilibrium with solid B₆P from the Materials Project.", "In that growth, with the Fermi level at the valence-band top, the formation energies, in the order in which the donors would pin it, are 2.50 eV for P on B (2+), 5.70 eV for interstitial B (2+, spin 1/2), 9.16 eV for interstitial P (3+), 3.30 eV for P on B (+, spin 1/2), 4.25 eV for the P vacancy (+), 8.69 eV for interstitial P (2+, spin 1/2), 5.20 eV for interstitial B (+) and 7.45 eV for interstitial P (+). Where a defect costs more at a greater charge, by these energies it never takes that charge with the Fermi level in the gap. P on B (2+) has 4 P at 2.14 to 2.16 Å, where B had 4 P at 1.96 Å.", "n-type limit: −0.94 eV, counted from the conduction-band bottom into the gap, and so inside the band. Only with the Fermi level there would the B vacancy (3−) and B on P (2−) cost nothing. This is in the growth that favours n-type doping most, with chemical potentials, counted from the elements at 0 K, of −0.76 eV for B and −0.18 eV for P.", "In that growth, with the Fermi level at the conduction-band bottom, the formation energies, in the order in which the acceptors would pin it, are 2.82 eV for the B vacancy (3−), 1.88 eV for B on P (2−), 2.17 eV for the B vacancy (2−, spin 1/2), 8.78 eV for the P vacancy (4−, spin 1/2), 6.99 eV for the P vacancy (3−, spin 1), 2.53 eV for B on P (−, spin 1/2), 5.50 eV for the P vacancy (2−, spin 1/2), 9.48 eV for interstitial P (3−), 8.12 eV for interstitial P (2−, spin 1/2), 4.93 eV for the P vacancy (−, spin 1) and 6.85 eV for interstitial P (−). Where a defect costs more at a greater charge, by these energies it never takes that charge with the Fermi level in the gap. Around the B vacancy (3−), its 4 nearest P (at first 1.96 Å away) move about 0.05 Å inwards.", "The P vacancy (3+), the P vacancy (2+) and interstitial B (3+) are left out, since each doesn't hold that charge here, and takes electrons from the valence band or from distant atoms. Whether a defect holds a charge was tested only in PBEsol or r²SCAN, so a state that is left out might be held with the Fermi level between r²SCAN's band edge and HSE06's. The p-type limit lies beyond r²SCAN's own band edge, so such a state could pin the Fermi level sooner. A hole or an electron in a wide orbital that is made of a band's own states is taken to move with that band's edge from r²SCAN to HSE06. The formation energies above include that change, which is 0.32 eV for the P vacancy (3−, spin 1), 0.43 eV for the P vacancy (4−, spin 1/2), 0.22 eV for interstitial P (3−) and 0.11 eV for interstitial P (2−, spin 1/2). Far inside a band, a charge state that wasn't calculated can form first. So may one that the defect doesn't hold at the band's edge. Such a limit can therefore be too hopeful, by up to about 1 eV.", "The remaining notes are on the crystal's structure and ground state.", "The crystal lies 14 meV per atom above another structure of this formula, a measured one (COD 9008835) in space group F-43m."]}, "run_times": {"this_property": ["Our DFT code, r²SCAN single point (4 atoms, 245 k-points): 3 s on 4 vCPUs (Intel Xeon 6975P-C).", "Our DFT code, HSE06 single point with band energies (4 atoms, 405 k-points, bands at 1 k-point): 20 s on 16 vCPUs (Intel Xeon).", "Our DFT code, r²SCAN single point with band energies (4 atoms, 486 k-points, bands at 4 k-points): 3 s on 4 vCPUs (Intel Xeon 6975P-C).", "Our DFT code, r²SCAN DFPT Γ-point phonons, permittivity and Born charges with their ground state (4 atoms, 405 k-points, further k-points of its own for the field's response): 23 s on 4 vCPUs (Intel Xeon).", "pydefect, finite-size charge corrections, 69 runs: 1 to 4 s each on 4 vCPUs, summing to 2.5 min.", "Its runs, timed or not, include those on the perfect crystal, and any on an element, but not those behind its hull of competing phases."]}}